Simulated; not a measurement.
{"formula": "Sr2IrInC", "space_group": "P4/mmm", "property": "Mössbauer parameters", "of": {"nucleus": "193Ir"}, "method": {"name": "r²SCAN", "program": "dft", "known_error": "These runs use's own PAW data, which differ from the ground state's."}, "notes": ["Spin–orbit coupling is left out, which can move the gradients at and beside Ir and In. In our tests it moved some heavy elements' by next to nothing, and Bi's in Bi₂Se₃ by over half."], "values": {"sites": {"Ir": {"isomer_shift_mm_per_s": 1.31, "quadrupole_splitting_mm_per_s": -11.99, "Vzz_1e21_V_per_m2": -77.7, "asymmetry": 0, "Vzz_axis": "along c (towards a neighbouring C)"}}}, "structure": {"cell": {"a": 5.554, "c": 3.879}, "sites": [["Sr", "2e", 0, 0.5, 0.5], ["Ir", "1a", 0, 0, 0], ["In", "1c", 0.5, 0.5, 0], ["C", "1b", 0, 0, 0.5]], "relaxed_in": "r²SCAN", "starting_structure": "a calculated one from the Alexandria database"}, "ground_state": {"method": "r²SCAN", "program": "dft", "energy_above_hull_meV_per_atom": 92, "magnetic_order": "none"}, "notes_on_the_results": {"notes": ["The parameters are for atoms at rest. Velocities are for the γ ray of 73 keV. The splitting has the sign of eQVzz, for the ground level's tabulated quadrupole moment Q of +751 mb (Stone, IAEA, INDC(NDS)-0833, 2021).", "By Löwdin's projections in the DFT code, Ir's d orbitals hold 7.75 electrons, and dxy + dx²−y² − (dxz + dyz)/2 − dz² is +0.72, with z along the axis of Vzz. These counts move charge from anions to cations, so they compare only between sites with like neighbours, and to about 0.03 electron. A positive imbalance makes Vzz more positive, but uneven p orbitals, which aren't counted, often outweigh it.", "The isomer shift is against Ir metal, from the density at the nucleus by a straight line that is fitted to the measured shifts of 7 sites. So few sites make the known error itself unsure, and five of them are complex ions, which we calculated in salts of our own choice."]}, "run_times": {"this_property": ["r²SCAN single point with electric field gradients (5 atoms, 3,328 k-points): 34 s on 4 vCPUs (Intel Xeon).", "r²SCAN single point with electric field gradients on a coarser k-mesh as a check (5 atoms, 1,568 k-points): 23 s on 4 vCPUs (Intel Xeon).", "r²SCAN single point (5 atoms, 784 k-points): 13 s on 4 vCPUs (AMD EPYC).", "Together these used 4.7 vCPU-minutes."]}}